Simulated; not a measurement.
{"formula": "Ca2Pt4Ge3Sb", "space_group": "P-4m2", "property": "relaxed structure and formation energy", "method": {"name": "r²SCAN", "program": "our DFT code", "known_error": "On alloys and other crystals with few anions or none in our tests, it missed measured formation enthalpies by 0.05 eV per atom and volumes by 1.5% on average. Its competing phases and elements may have used any of our builds. Put on one zero, their energies agreed within 0.13 meV per atom in nine of ten, but about one magnetic run in fifty ended in another state."}, "notes": ["A learned potential took the relaxation's first steps, and DFT finished it. No distortion of lower symmetry was looked for, except any that an order of spins or orbitals brings, so the crystal may be unstable against one.", "The values with spin–orbit coupling rest on a further run, with no atom moved. All the others leave it out. In our tests on six compounds, our DFT code and VASP differed by 0.01 eV per atom on average in the coupling's effect on the formation energy.", "The hull is built from a list of measured and predicted phases of these elements, in the same method. Most of those were relaxed by a learned potential and then loosely by DFT, which in a few left the potential's cell as it was.", "In our tests the cohesive energies of 22 transition metals missed by 0.4 eV per atom on average, and a compound carries its elements' errors in proportion.", "The states at the Fermi level are averaged over about 0.1 eV.", "A label such as Pt1 counts that element's sites, in the structure's order.", "Our list of phases has no other structure of this formula, so none was compared."], "values": {"formation_energy_eV_per_atom": -0.793, "energy_above_hull_meV_per_atom": 60, "cohesive_energy_eV_per_atom": 4.9, "band_gap_eV": 0.0, "states_at_fermi_level_per_eV_per_atom": 0.39, "unenhanced_sommerfeld_coefficient_mJ_per_K2_per_mol_of_atoms": 0.92, "density_g_per_cm3": 10.08, "volume_Å3_per_atom": 19.77, "magnetic_order": "none", "formation_energy_with_spin_orbit_eV_per_atom": -0.77, "band_gap_with_spin_orbit_eV": 0.0, "states_at_fermi_level_with_spin_orbit_per_eV_per_atom": 0.39, "dimensions_of_bonding": 3, "is_polar": false, "nearest_neighbours_Å": {"Pt–Ge": 2.44, "Pt–Sb": 2.63, "Ca–Pt": 3.3}, "neighbours": {"Ca": "8 Pt (4 at 3.30 and 4 at 3.34 Å), 6 Ge (4 at 3.33 and 2 at 3.45 Å) and 2 Sb at 3.45 Å [1 more Ge at 3.72 Å]", "Pt1 and Pt2": "4 Ge at 2.53 Å, 4 Pt at 3.10 Å and 4 Ca at 3.30 Å", "Pt3": "3 Ge (1 at 2.44 and 2 at 2.63 Å), 2 Sb at 2.63 Å and 4 Ca at 3.34 Å", "Ge1": "4 Pt at 2.63 Å, 4 Sb at 3.10 Å and 4 Ca at 3.45 Å [distorted cuboctahedron]", "Ge2": "5 Pt (1 at 2.44 and 4 at 2.53 Å) and 4 Ca at 3.33 Å [1 more Ca at 3.72 Å]", "Sb": "4 Pt at 2.63 Å, 4 Ge at 3.10 Å and 4 Ca at 3.45 Å [distorted cuboctahedron]"}, "shortest_distances_of_other_pairs_Å": {"Ge–Ge": 3.99}, "lowest_mixture_of_other_formulas": [{"formula": "CaPt2Ge2", "space_group": "P2_1/c", "share_of_atoms": 0.625, "formation_energy_eV_per_atom": -0.848, "structure_is_from": "OQMD"}, {"formula": "CaPt3Ge2", "space_group": "C2/m", "share_of_atoms": 0.15, "formation_energy_eV_per_atom": -0.8, "structure_is_from": "Alexandria"}, {"formula": "CaPtSb", "space_group": "Pnma", "share_of_atoms": 0.15, "formation_energy_eV_per_atom": -1.086, "structure_is_from": "the Materials Project"}, {"formula": "PtSb2", "space_group": "Pa-3", "share_of_atoms": 0.075, "formation_energy_eV_per_atom": -0.53, "structure_is_from": "the Materials Project"}], "energy_above_that_mixture_meV_per_atom": 60}, "structure": {"cell": {"a": 4.388, "c": 10.268}, "sites": [["Ca", "2g", 0, 0.5, 0.2405], ["Pt", "1a", 0, 0, 0], ["Pt", "1b", 0.5, 0.5, 0], ["Pt", "2g", 0, 0.5, 0.6404], ["Ge", "1c", 0.5, 0.5, 0.5], ["Ge", "2g", 0, 0.5, 0.8778], ["Sb", "1d", 0, 0, 0.5]], "relaxed_in": "r²SCAN", "before_relaxation": {"source": "a calculated one from the Alexandria database", "space_group": "P-4m2", "cell": {"a": 4.423, "c": 10.375}, "sites": [["Ca", "2g", 0, 0.5, 0.2392], ["Pt", "1a", 0, 0, 0], ["Pt", "1b", 0.5, 0.5, 0], ["Pt", "2g", 0, 0.5, 0.6417], ["Ge", "1c", 0.5, 0.5, 0.5], ["Ge", "2g", 0, 0.5, 0.8783], ["Sb", "1d", 0, 0, 0.5]]}}, "notes_on_the_results": {"notes": ["The formation energy is relative to fcc Ca, fcc Pt, diamond Ge and rhombohedral Sb.", "No lower state came from starting with parallel spins."]}, "run_times": {"relaxation_and_ground_state": ["The learned potential PET-MAD, first guess at the structure, which DFT may not use (10 atoms): 21 s on 4 vCPUs (Intel Xeon).", "Our DFT code, r²SCAN single point, 5 runs (10 atoms): from 20 s (192 k-points, light settings) to 48 s (432 k-points) on 4 vCPUs (Intel Xeon), summing to 2.7 min.", "Our DFT code, r²SCAN relaxation, 2 runs (10 atoms): 17 s (196 k-points, 5 steps) and 38 s (432 k-points, 6 steps) on 16 vCPUs (Intel Xeon).", "Our DFT code, r²SCAN single point with band energies (10 atoms, 256 k-points, bands at 115 k-points): 10 s on 16 vCPUs (AMD EPYC).", "Our DFT code, r²SCAN single point with density of states (10 atoms, 147 k-points, 1,176-point k-mesh for the density of states): 17 s on 16 vCPUs (Intel Xeon).", "Our DFT code, r²SCAN+SOC single point with density of states (10 atoms, 147 k-points, 1,176-point k-mesh for the density of states): 42 s on 16 vCPUs (AMD EPYC).", "Together these used 45 vCPU-minutes."]}}